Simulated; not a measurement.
{"formula": "Li2ReO3", "space_group": "R-3c", "property": "band gap", "method": {"name": "HSE06, without phonons or spin–orbit coupling", "program": "dft", "known_error": "In our one test on a magnet of a 4d or 5d metal HSE06's gap was about 2 eV wider than the measured one, and in 44 magnetic insulators of 3d metals it missed by 0.7 eV on average."}, "notes": ["HSE06's band edges were sought on its k-mesh, at points where the ground state's bands lie at or near their edges, and where its own levels pointed to a narrower gap. So a place that symmetry doesn't fix is usually taken from those bands, and is only rough.", "Excitations within a partly filled d shell can absorb light far below this gap.", "Spin–orbit coupling, which is left out, may change this gap.", "Coordinates of k are in the reciprocal axes of the conventional cell.", "The remaining notes are on the crystal's structure and ground state.", "A measured crystal that otherwise matches it is reported with a distortion to a lower symmetry, which the calculated one lacks.", "A real form can lie above another if it is made at high pressure or temperature. DFT can also misrank two forms, as r²SCAN puts rutile above anatase, and hcp Co above bcc.", "The magnetic orders were compared without spin–orbit coupling, which is strong on Re, and can change which is lowest.", "r²SCAN can choose the wrong magnetic order, or give one to a crystal that really has none."], "caution": "The crystal's structure or ground state is in some doubt; see the notes after the results.", "values": {"band_gap_eV": 2.54, "gap_type": "indirect", "valence_top_at": "zone-boundary point k = (0, 0, 1.5)", "conduction_bottom_at": "near k = (0, 0.29, 0.46)", "least_direct_gap_eV": 2.78, "least_direct_gap_at": "near k = (0, 0.33, 0.67)", "band_gap_with_spin_orbit_eV": null}, "structure": {"cell": {"a": 4.959, "c": 14.816}, "sites": [["Li", "12c", 0, 0, 0.1756], ["Re", "6b", 0, 0, 0], ["O", "18e", 0.3515, 0, 0.25]], "relaxed_in": "r²SCAN", "starting_structure": "a measured one from the Crystallography Open Database"}, "ground_state": {"method": "r²SCAN", "program": "dft", "energy_above_hull_meV_per_atom": 123, "band_gap_eV": 1.34, "band_gap_with_spin_orbit_eV": 0.95, "magnetic_order": "antiferromagnetic"}, "notes_on_the_results": {"notes": ["HSE06 with spin–orbit coupling isn't set up here for magnets. The change that the coupling makes in r²SCAN would leave a gap of 2.15 eV, but what it does to this partly filled shell there needn't hold in HSE06.", "The remaining notes are on the crystal's structure and ground state.", "The crystal's relaxation began in space group R3c with 12 atoms in the primitive cell, and ended within 0.03 Å of the higher symmetry of space group R-3c.", "Another structure of this formula, one built by analogy with a form of Li₂MnO₃, in space group C2/m, lies 96 meV per atom below the crystal."]}, "run_times": {"this_property": ["HSE06 single point with band energies (12 atoms, 108 k-points, bands at 6 k-points, spin-polarised): 35 s on 16 vCPUs (AMD EPYC)."]}}